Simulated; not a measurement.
{"formula": "GdPd", "space_group": "Cmcm", "property": "relaxed structure and ground state", "method": {"name": "r²SCAN", "program": "VASP 6.6.1", "in_general": "The crystal is relaxed with density functional theory in VASP, a plane-wave PAW code, using r²SCAN, a meta-GGA functional, with spin. DFT starts from a learned potential's guess (PET-MAD or PET-OMat) where that lies near the starting structure, and from the starting structure too where the guess goes far. A few collinear magnetic orders are tried wherever a moment survives, and the relaxation keeps the starting symmetry unless such an order lowers it. All this is at 0 K, for perfectly ordered crystals, without zero-point energy, spin–orbit coupling, a Hubbard U or long-range dispersion forces. VASP gives the energies, forces and stresses, and our own optimiser moves the atoms and the cell, with the stress corrected for the finite cutoff."}, "caution": "Some of these results are doubtful; see the notes after them.", "values": {"volume_Å3_per_atom": 22.86, "density_g_per_cm3": 9.58, "formation_energy_eV_per_atom": -0.853, "cohesive_energy_eV_per_atom": 4.91, "band_gap_eV": 0.0, "magnetic_order": "ferromagnetic", "net_spin_moment_μB_per_formula_unit": 7.41, "largest_atomic_spin_moment_μB": 7.13}, "structure": {"cell": {"a": 3.785, "b": 10.648, "c": 4.538}, "sites": [["Gd", "4c", 0, 0.1374, 0.25], ["Pd", "4c", 0, 0.4145, 0.25]], "relaxed_in": "r²SCAN", "starting_structure": "a measured one from the Crystallography Open Database", "before_relaxation": {"space_group": "Cmcm", "cell": {"a": 3.736, "b": 10.55, "c": 4.548}, "sites": [["Gd", "4c", 0, 0.14, 0.25], ["Pd", "4c", 0, 0.415, 0.25]]}}, "measured": ["Measured at an unlisted temperature: a = 3.736 Å, b = 10.550 Å and c = 4.548 Å (Comptes Rendus Hebdomadaires des Seances de l'Academie des Sciences, Serie B 266, 1483, 1968; COD 1522695). The relaxed volume is 2.0% larger. In the measured cell, the relaxed fractional coordinates put every atom within 0.03 Å of its measured place."], "notes_on_the_results": {"notes": ["Relaxed GdPd: space group Cmcm, 4 atoms in the primitive cell, 22.86 Å³ per atom, 9.58 g/cm³", "Neighbours: Gd has 7 Pd (1 at 2.95, 4 at 3.01 and 2 at 3.04 Å) and 8 Gd (2 at 3.70, 2 at 3.78 and 4 at 3.80 Å). Pd has 2 Pd at 2.91 Å and 7 Gd (1 at 2.95, 4 at 3.01 and 2 at 3.04 Å).", "Formation energy: −0.853 eV per atom, from ferromagnetic hcp Gd (space group P6_3/mmc) and fcc Pd (space group Fm-3m, ferromagnetic in r²SCAN, unlike the real metal; the moments lower it by about 10 meV per atom).", "Cohesive energy: 4.91 eV per atom, from free atoms. The elements' own are Gd 4.02, Pd 4.09. These all leave out spin–orbit coupling, which usually lowers a free atom's energy more than a bound one's, and so would probably lower the crystal's cohesive energy.", "Magnetism: undecided, since the lowest states are too close to rank with confidence. The results here are for one of them, which is ferromagnetic, with a net moment of 7.41 μB per formula unit (μ₀M = 1.890 T). The moments within atomic spheres, whose radii are about 0.4 of each atom's shortest bond and so grow with it, are Gd 7.13 μB.", "This is the lowest state found from nine collinear starts. On the structure relaxed from parallel spins, rougher runs with fewer k-points give the states these energies in meV per Gd, by the share of Gd–Gd pairs that are opposed: parallel, 0; all at 3.70 Å, all at 3.78 Å and half at 3.81 Å, 0.0; none at 3.70 Å, none at 3.78 Å and all at 3.81 Å, +0.1; half at 3.70 Å, all at 3.78 Å and half at 3.81 Å, +2.8. The list leaves out further states, from +3.0 up.", "Band gap (r²SCAN): none, so it is a metal. The density of states at the Fermi level, averaged over about 0.1 eV, is 0.66 per eV per atom. Its spin polarisation is 0%."]}, "run_times": {"this_calculation": ["VASP, r²SCAN single point, 7 runs (spin-polarised, light settings): from 99 s (4 atoms, 48 k-points) to 10 min (8 atoms, 120 k-points) on 4 vCPUs, summing to 34 min.", "VASP, r²SCAN single point, 6 runs (8 atoms, spin-polarised): from 3.0 min (135 k-points, light settings) to 29 min (640 k-points) on 16 vCPUs, summing to 52 min.", "The learned potential PET-OMat, finite-difference Hessian to precondition DFT's relaxation, 5 runs: from 9 s (4 atoms) to 13 s (8 atoms) on 4 vCPUs, summing to 53 s.", "VASP, r²SCAN relaxation, 4 runs (spin-polarised): from 5.5 min (4 atoms, 216 k-points, 3 steps) to 38 min (4 atoms, 1,280 k-points, 3 steps) on 16 vCPUs, summing to 99 min.", "VASP, r²SCAN relaxation (8 atoms, 640 k-points, spin-polarised, 7 steps): 51 min on 32 vCPUs (AMD EPYC).", "VASP, r²SCAN single point with band energies (4 atoms, 1,280 k-points, bands at 238 k-points, spin-polarised): 13 min on 16 vCPUs (Intel Xeon).", "Together these used 73 vCPU-hours."]}}